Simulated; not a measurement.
{"formula": "Ca2ZrVO6", "space_group": "P2_1/c", "property": "effective masses", "method": {"name": "r²SCAN+U without spin–orbit coupling or phonons, as the bare bands' conductivity masses, averaged over each edge's carriers at 300 K", "program": "The DFT code and BoltzTraP2 26.3.1"}, "notes": ["A carrier's mass is the harmonic mean over directions.", "The distance to the next band is the least at one k-point, among the states within 0.1 eV of the edge.", "A density-of-states mass is that of one band with both spins which would hold as many carriers.", "The moments are held in their order, which a real crystal may have lost at 300 K. Another order, even of nearly the same energy, can halve or double a heavy mass.", "Values are capped at 50 mₑ. A heavier mass is only rough, and the interpolation's noise can make it far too light.", "These masses can depend strongly on the U, and with the same U two codes differed by a quarter in one of our tests. Real carriers in such a crystal may hop as small polarons, which are left out.", "Coordinates of k are in the reciprocal axes of the conventional cell.", "The remaining notes are on the crystal's structure and ground state.", "r²SCAN+U can choose the wrong magnetic order, or give one to a crystal that really has none.", "A U can give moments to a compound with one d electron that really has none, as it does the metal SrVO₃, and VO₂, whose ions really pair."], "caution": "Some of these results are doubtful; see the notes after them.", "values": {"electron_mass_mₑ": 1.3, "electron_masses_by_direction_mₑ": {"along b": 0.72, "along a": 1.1, "normal to the ab plane": "over 50"}, "electron_density_of_states_mass_mₑ": 1.9, "effective_density_of_conduction_states_at_300_K_per_cm3": 6.5e+19, "conduction_bottom_at": "Γ", "distance_to_the_next_conduction_band_of_its_spin_eV": 0.0, "distance_to_the_conduction_bottom_of_the_other_spin_eV": 0.68, "hole_mass_mₑ": 6.8, "hole_masses_by_direction_mₑ": {"at 20° from [101]": 5.2, "at 15° from [10−1]": 7.2, "along b": 8.8}, "hole_density_of_states_mass_mₑ": 6.5, "effective_density_of_valence_states_at_300_K_per_cm3": 4.2e+20, "valence_top_at": "zone-boundary point k = (0.5, 0, 0)", "distance_to_the_next_valence_band_of_its_spin_eV": 0.0, "distance_to_the_valence_top_of_the_other_spin_eV": 1.64}, "structure": {"cell": {"a": 5.444, "b": 5.554, "c": 9.528, "beta": 124.72}, "sites": [["Ca", "4e", 0.2596, 0.0469, 0.7493], ["Zr", "2a", 0, 0, 0], ["V", "2d", 0.5, 0, 0.5], ["O", "4e", 0.1685, 0.0284, 0.2569], ["O", "4e", 0.2578, 0.6984, 0.0478], ["O", "4e", 0.3579, 0.2194, 0.0457]], "relaxed_in": "r²SCAN+U (U = 1 eV on V)", "starting_structure": "a calculated one from the Alexandria database"}, "ground_state": {"method": "r²SCAN+U", "program": "dft", "energy_above_hull_meV_per_atom": 26, "magnetic_order": "ferromagnetic"}, "notes_on_the_results": {"notes": ["Electrons, whose edge lies at Γ: 0.72 mₑ along b, 1.08 along a and 78 normal to the ab plane, with a harmonic mean of 1.29. Their density-of-states mass, that of one band with both spins which would hold as many carriers as all their valleys do, is 1.88 mₑ. At the edge's own wavevector, the next band of its spin lies 0.03 eV higher. Among the states within 0.1 eV of the edge, that vertical distance falls to zero. The other spin's edge lies about 0.68 eV higher.", "The gap of these bands, 0.88 eV, is well under HSE06's, 2.48, but HSE06 can overstate the gaps of such compounds, so either may be the nearer."], "on_the_method": {"known_error": "We have no test on magnets or on bands as narrow as its holes', whose masses depend strongly on the functional and the U, and whose real carriers often hop as small polarons."}}, "run_times": {"this_property": ["r²SCAN+U single point with band energies, 7 runs (20 atoms, 192 k-points, spin-polarised): from 21 s (bands at 8 k-points) to 75 s (bands at 297 k-points) on 16 vCPUs (AMD EPYC), summing to 5.2 min.", "BoltzTraP2, band interpolation and Boltzmann transport (20 atoms, 6 bands, 588 irreducible k-points): 36 s on 4 vCPUs (AMD EPYC).", "Together these used 86 vCPU-minutes."]}}